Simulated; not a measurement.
{"formula": "Rb4Ta2S11", "space_group": "Pca2_1", "property": "spin–orbit splittings at the band edges", "method": {"name": "r²SCAN with spin–orbit coupling", "program": "dft", "known_error": "In our tests on 11 semiconductors with no atom heavier than tellurium, r²SCAN's split-off energies were typically 5% under the measured ones (in Carrier and Wei, arXiv:cond-mat/0403409), while its gaps are usually too narrow, and its spin splittings have had only one test against measurement (Sakano et al., arXiv:1205.3005)."}, "notes": ["The bands, and so the gap, were made self-consistent with spin–orbit coupling, with no atom moved.", "Coordinates of k are in the reciprocal axes of the conventional cell.", "The remaining notes are on the crystal's structure and ground state.", "The gap in r²SCAN+rVV10 is typically 20 to 30% too narrow, by our tests."], "values": {"r²SCAN_gap_without_the_coupling_eV": 1.96, "r²SCAN_gap_with_the_coupling_eV": 1.94, "valence_top_at": "zone-boundary point k = (0, 0.5, 0)", "conduction_bottom_at": "near k = (0.33, 0.5, 0)", "valence_spin_splitting_meV": 0, "valence_spin_splitting_coefficient_α_eV_Å": "under 0.05", "conduction_spin_splitting_meV": 6}, "structure": {"cell": {"a": 13.38, "b": 7.675, "c": 18.049}, "sites": [["Rb", "4a", 0.0403, 0.2007, 0], ["Rb", "4a", 0.0786, 0.1801, 0.3009], ["Rb", "4a", 0.21, 0.8081, 0.1518], ["Rb", "4a", 0.2309, 0.6552, 0.9006], ["Ta", "4a", 0.0714, 0.2613, 0.7457], ["Ta", "4a", 0.1243, 0.2151, 0.5589], ["S", "4a", 0.0238, 0.4681, 0.6453], ["S", "4a", 0.0326, 0.0346, 0.6512], ["S", "4a", 0.0414, 0.7512, 0.0047], ["S", "4a", 0.0661, 0.4085, 0.4562], ["S", "4a", 0.0719, 0.7454, 0.3095], ["S", "4a", 0.1066, 0.5727, 0.7322], ["S", "4a", 0.1691, 0.0229, 0.8012], ["S", "4a", 0.1882, 0.2629, 0.852], ["S", "4a", 0.1926, 0.9972, 0.4935], ["S", "4a", 0.2365, 0.4183, 0.0745], ["S", "4a", 0.2491, 0.2415, 0.6609]], "relaxed_in": "r²SCAN+rVV10", "starting_structure": "a measured one from the Crystallography Open Database"}, "ground_state": {"method": "r²SCAN+rVV10", "program": "dft", "energy_above_hull_meV_per_atom": 3, "magnetic_order": "none"}, "notes_on_the_results": {"notes": ["Without the coupling, neither edge is a threefold level that lies clear of the other bands, so no split-off energy is given.", "Spins at the valence edge: the band's two branches lie within 1 meV of each other. Near the zone-boundary point k = (0, 0.5, 0) they have no splitting that is linear in k, or one with a coefficient under 0.05 eV Å. The fit gives about 0.016, which is too small to be resolved here.", "Spins at the conduction edge: the band's two branches lie 6.5 meV apart. The edge lies 0.078 Å⁻¹ from the zone-boundary point k = (0.5, 0.5, 0), where time reversal makes them meet, and 14 meV lower than the band there. That is more than the splitting, so the edge has been moved by something else, and no linear coefficient describes it. Close to that point the band's branches part by 2αk, with α of 0.31 eV Å along [1 0 0] and next to nothing across it, which doesn't count as the edge's."]}, "run_times": {"this_property": ["r²SCAN single point, 2 runs (68 atoms): 16 s (6 k-points) and 46 s (30 k-points) on 16 vCPUs (AMD EPYC).", "r²SCAN single point with band energies, 3 runs (68 atoms, 6 k-points): from 52 s (bands at 15 k-points) to 2.4 min (bands at 29 k-points) on 16 vCPUs, summing to 4.4 min.", "r²SCAN+SOC single point with band energies (68 atoms, 6 k-points, with a search for the band edges over many further k-points): 19 min on 16 vCPUs (AMD EPYC).", "Together these used 6.4 vCPU-hours."]}}